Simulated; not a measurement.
{"formula": "Tl2PbGeCl6", "space_group": "C2/m", "property": "refractive index and optical absorption", "method": {"name": "r²SCAN with spin–orbit coupling, by independent particles, with the shift that would give HSE06's gap without the coupling, and without excitons, local fields or phonons", "program": "dft", "known_error": "In our tests it missed 15 measured gaps of compounds of Tl, Pb or Bi by 0.4 eV on average, mostly too low, and eight refractive indices were 4% too high."}, "notes": ["Each transition is smeared by 0.1 eV, which limits how well an onset is placed.", "If this is a halide perovskite, its gap with the coupling is far too narrow: in our tests by 0.5 eV with germanium, and in static cubic cells by 1.1 to 2.1 with tin and 1.5 with lead.", "The remaining notes are on the crystal's structure and ground state.", "Without spin–orbit coupling, the gap in r²SCAN+rVV10 of a halide of Tl or Pb is typically about 10% too narrow.", "With spin–orbit coupling a gap in r²SCAN+rVV10 is usually too narrow, so it needn't be nearer the real one than the gap without."], "caution": "Some of these results are doubtful; see the notes after them.", "values": {"refractive_index_at_long_wavelengths": 2.2, "electronic_permittivity": 4.85, "refractive_index_at_589_nm": 2.44, "refractive_index_at_589_nm_by_polarisation": {"nearly perpendicular to the bc plane": 2.4, "along b": 2.42, "at 6° from c": 2.5}, "birefringence_at_long_wavelengths": 0.058, "birefringence_at_589_nm": 0.097, "abbe_number": null, "onset_of_direct_absorption_at_1_per_μm_eV": 2.07, "onset_above_band_gap_eV": 0.13, "onset_of_direct_absorption_at_10_per_μm_eV": 3.1, "direct_absorption_at_589_nm_per_μm": 1.6, "efficiency_of_an_ideal_solar_cell_0.5_μm_thick_by_direct_absorption_percent": 19.1}, "structure": {"cell": {"a": 12.688, "b": 7.413, "c": 7.671, "beta": 124.59}, "sites": [["Tl", "4i", 0.2421, 0, 0.7215], ["Pb", "2a", 0, 0, 0], ["Ge", "2d", 0, 0.5, 0.5], ["Cl", "4i", 0.264, 0, 0.1597], ["Cl", "8j", 0.0604, 0.2551, 0.322]], "relaxed_in": "r²SCAN+rVV10", "starting_structure": "a calculated one from the Alexandria database"}, "ground_state": {"method": "r²SCAN+rVV10", "program": "dft", "energy_above_hull_meV_per_atom": 65, "magnetic_order": "none"}, "notes_on_the_results": {"notes": ["Every transition is moved up by 0.41 eV, which without the coupling would make the least direct gap 2.61 eV, as in HSE06. The coupling narrows r²SCAN's least direct gap by 0.68 eV, to 1.53 eV, which the shift makes 1.94 eV. It narrows r²SCAN's band gap by 0.68 eV, and the same change turns the 2.61 eV in HSE06 into 1.94 eV.", "The absorption at 589 nm is rough: near that height above the edge, a sum on this k-mesh without the coupling is up to 30% off the converged absorption. The absorption that is given below without the coupling is the converged one.", "The polarisations' onsets lie close together: their spread, from where one reaches 1 per μm to where all do, is 0.04 eV.", "Up to 9 eV, the mean ε₂, smoothed by 0.1 eV, has peaks of 3.1 at 3.7 eV, 6.3 at 5.5 eV and 5.9 at 7.2 eV.", "Light of 589 nm lies above the direct gap, so the index there is the real part of a complex one, which we haven't tested and which can change fast with the wavelength. The mean index rises by 0.0836 from 656 to 486 nm, for an Abbe number of 17.2, which doesn't count, since the crystal absorbs at or near those wavelengths.", "Sunlight (AM1.5G) offers 16.1 mA/cm² above the band gap of 1.94 eV, of which a film 500 nm thick on a mirror, with no reflection at its front, absorbs 12.7. With only the radiative loss of a perfect absorber with that gap, a film's efficiency would be 19.1%.", "Without the coupling, by the same functional and shift, absorption would reach 1 per μm at 2.70 eV, which is 0.09 eV above its band gap of 2.61 eV; the spread between polarisations would be 0.23 eV; the index at 589 nm would be 2.29; a film's efficiency would be 8.8%."]}, "run_times": {"this_property": ["r²SCAN single point, 2 runs (10 atoms): 11 s (3×3×3 k-mesh) and 23 s (5×5×5 k-mesh) on 4 vCPUs (Intel Xeon).", "r²SCAN single point with band energies (10 atoms, 3×3×3 k-mesh, bands at 77 k-points): 5 s on 16 vCPUs (AMD EPYC).", "r²SCAN single point with band energies (10 atoms, 3×3×3 k-mesh, bands at 5 k-points): 7 s on 4 vCPUs (Intel Xeon).", "HSE06 single point with band energies (10 atoms, 3×3×3 k-mesh, bands at 3 k-points): 22 s on 16 vCPUs (Intel Xeon).", "r²SCAN+SOC single point with band energies (10 atoms, 3×3×3 k-mesh, with a search for the band edges over many further k-points): 13 s on 16 vCPUs (Intel Xeon).", "r²SCAN+SOC single point with independent-particle optics (10 atoms, 48 k-points, 1,296-point k-mesh for the optics, 202 bands): 8.7 min on 16 vCPUs (Intel Xeon).", "r²SCAN single point with independent-particle optics (10 atoms, 48 k-points, 1,296-point k-mesh for the optics, 101 bands): 25 s on 16 vCPUs (AMD EPYC).", "r²SCAN single point with independent-particle optics (10 atoms, 60 k-points, 101 bands, k·p interpolation between the k-points): 90 s on 4 vCPUs (Intel Xeon).", "Together these used 2.8 vCPU-hours."]}}